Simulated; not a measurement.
{"formula": "SiN2", "space_group": "Pa-3", "property": "large polarons", "method": {"name": "r²SCAN, by Fröhlich's model and Feynman's solution of it, from the band masses, the Born charges and the vibrations at Γ", "program": "dft", "known_error": "In our tests on six simple semiconductors and halides, the electrons' coupling lay within 20% of the value that follows from measurements in five (listed by Devreese, arXiv:cond-mat/0004497) and was half of it in CuCl (whose measured phonon we took from memory), and holes, edges of d or f bands and compounds of Pb, Bi or Po weren't tested."}, "notes": ["Masses are in electron masses, at the polar phonons' energy from each band edge, and α is the Fröhlich coupling. The model leaves out short-range forces, which can trap a carrier whatever its α.", "Here k is in the reciprocal vectors of the cell that is given.", "The remaining notes are on the crystal's structure and ground state.", "The gap in r²SCAN is typically 20 to 30% too narrow, by our tests."], "values": {"electron_frohlich_coupling": 0.92, "electron_polaron_binding_meV": 105, "electron_polaron_mass_m_e": 0.85, "hole_frohlich_coupling": 1.03, "hole_polaron_binding_meV": 118, "hole_polaron_mass_m_e": 1.0, "mean_longitudinal_polar_phonon_meV": 112}, "structure": {"cell": {"a": 4.44}, "sites": [["Si", "4a", 0, 0, 0], ["N", "8c", 0.4043, 0.4043, 0.4043]], "relaxed_in": "r²SCAN", "starting_structure": "a calculated one from the Open Quantum Materials Database"}, "ground_state": {"method": "r²SCAN", "program": "dft", "energy_above_hull_meV_per_atom": 375, "magnetic_order": "none"}, "notes_on_the_results": {"notes": ["ε∞ is 5.20 and ε₀ is 10.7, and 1/ε∞ − 1/ε₀, as a mean over directions, is 0.0984. The longitudinal polar modes that screen most lie at about 113 meV.", "Electrons, at a point near k = (0.26, 0.26, 0.26): the conductivity mass is 0.71, and α uses ⟨√m⟩² = 0.72. Summed over the polar modes, α is 0.92, and with a mean phonon of 112 meV the length √(ħ/2mω) is 6.9 Å. The polaron is bound by 105 meV, and its mass is 0.85. With the band's anisotropy, the coupling adds to the polaron's mass, to first order, as α = 1.02 would in a round band.", "Holes, at a point near k = (0.31, 0, 0): the conductivity mass is 0.80, and α uses ⟨√m⟩² = 0.91. Summed over the polar modes, α is 1.03, and with a mean phonon of 112 meV the length √(ħ/2mω) is 6.1 Å. The polaron is bound by 118 meV, and its mass is 1.0. With the band's anisotropy, the coupling adds to the polaron's mass, to first order, as α = 1.31 would in a round band. By direction and band, the masses run from about 0.49 to 6.6 or more, so one mass stands for them only roughly. At 0.43 Å⁻¹ from this edge the band is still within 0.04 eV of it, where even the heaviest fitted mass would put it 0.11 eV away. So the band is flatter along that way than the model takes it to be, or has another valley there, and these carriers' values are rough.", "Each band within 0.12 eV of an edge is calculated out to 0.4 Å⁻¹ from it, and interpolated smoothly between the calculated directions. The conductivity mass is from the carriers' mean squared speed in those bands, by Boltzmann's weights. Their kT is set to two fifths of the phonons' energy, so that a parabolic band's current would be carried at that energy.", "For the coupling and the range of masses, a band is taken as a parabola in each direction, which understates α and the polaron's mass where it flattens further out. Where it doesn't reach the phonons' energy, the parabola is fitted where it comes nearest to that, and is rough. In the coupling, a split-off band counts by its Boltzmann factor at 300 K, or is left out if it's over 0.04 eV away and flat in some direction. A polaron's mass is the conductivity mass times the factor that Feynman's whole solution gives for the ellipsoid that best fits its band."]}, "run_times": {"this_property": ["r²SCAN DFPT Γ-point phonons, permittivity and Born charges with their ground state (12 atoms, 5×5×5 k-mesh, 6×6×6 k-mesh for the field's response in a reduced basis): 21 s on 16 vCPUs (AMD EPYC).", "r²SCAN single point with band energies, 5 runs (12 atoms, 5×5×5 k-mesh): from 1 s (bands at 2 k-points) to 6 s (bands at 134 k-points) on 4 vCPUs (Intel Xeon), summing to 15 s.", "Together these used 6.6 vCPU-minutes."]}}